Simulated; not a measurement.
{"formula": "Mg2Ni3O8", "space_group": "C2/m", "property": "relaxed structure and formation energy", "method": {"name": "r²SCAN+U (U = 2.4 eV on Ni)", "program": "dft", "known_error": "On oxides and halides with a U in our tests, it missed measured formation enthalpies by 0.03 eV per atom and volumes by 1% on average. Its competing phases and elements may have used any of our builds. Put on one zero, their energies agreed within 0.13 meV per atom in nine of ten, but about one magnetic run in fifty ended in another state."}, "notes": ["A learned potential took the relaxation's first steps, and DFT finished it. No distortion of lower symmetry was looked for, except any that an order of spins or orbitals brings, so the crystal may be unstable against one.", "The hull is built from a list of measured and predicted phases of these elements, in the same method. Most of those were relaxed by a learned potential and then loosely by DFT, which in a few left the potential's cell as it was.", "The energies of the metals with a U, and of O₂, F₂ and Cl₂, each have a shift that is fitted to measured formation enthalpies.", "A label such as Ni1 counts that element's sites, in the structure's order.", "The formation energy is relative to hcp Mg, Ni's fitted energy and O₂'s fitted energy.", "The relaxed crystal is itself among the listed phases, one from the Materials Project.", "In a compound of low-spin Fe, Co or Ni without moments, the gap in r²SCAN+U can be too wide as well as too narrow."], "caution": "Some of these results are doubtful; see the notes after them.", "values": {"formation_energy_eV_per_atom": -1.456, "energy_above_hull_meV_per_atom": 74, "band_gap_eV": 1.39, "gap_is_direct": false, "least_direct_gap_eV": 1.49, "density_g_per_cm3": 4.68, "volume_Å3_per_atom": 9.63, "magnetic_order": "none", "dimensions_of_bonding": 3, "is_polar": false, "nearest_neighbours_Å": {"Ni–O": 1.83, "Mg–O": 2.02}, "neighbours": {"Mg": "6 O at 2.02 to 2.32 Å [MgO₆ trigonal prism]", "Ni1": "6 O at 1.86 Å [NiO₆ octahedron, angles 84 to 96°]", "Ni2": "6 O (2 at 1.83, 2 at 1.85 and 2 at 1.89 Å) [NiO₆ octahedron, angles 83 to 98°]", "O1": "3 Ni (1 at 1.86 and 2 at 1.89 Å) and 1 Mg at 2.32 Å", "O2": "2 Ni at 1.83 Å (97° apart) and 1 Mg at 2.02 Å", "O3": "2 Ni at 1.85 and 1.86 Å and 2 Mg at 2.03 and 2.14 Å"}, "shortest_distances_of_other_pairs_Å": {"Ni–Ni": 2.74, "Mg–Ni": 3.07, "Mg–Mg": 3.25}, "lowest_mixture_of_other_formulas": [{"formula": "Mg4Ni3O8", "space_group": "I4/mmm", "share_of_atoms": 0.577, "formation_energy_eV_per_atom": -2.152, "structure_is_from": "our own calculations"}, {"formula": "Ni7O8", "space_group": "Fm-3m", "share_of_atoms": 0.247, "formation_energy_eV_per_atom": -1.166, "structure_is_from": "our own calculations"}, {"formula": "O2", "share_of_atoms": 0.176}], "energy_above_that_mixture_meV_per_atom": 74}, "structure": {"cell": {"a": 9.949, "b": 5.584, "c": 4.742, "beta": 108.07}, "sites": [["Mg", "4i", 0.2804, 0, 0.8562], ["Ni", "2a", 0, 0, 0], ["Ni", "4h", 0, 0.2544, 0.5], ["O", "4i", 0.103, 0, 0.402], ["O", "4i", 0.3918, 0, 0.564], ["O", "8j", 0.1122, 0.2263, 0.8911]], "relaxed_in": "r²SCAN+U (U = 2.4 eV on Ni)", "before_relaxation": {"source": "a calculated one from the Alexandria database", "space_group": "C2/m", "cell": {"a": 10, "b": 5.648, "c": 4.79, "beta": 107.93}, "sites": [["Mg", "4i", 0.2817, 0, 0.8583], ["Ni", "2a", 0, 0, 0], ["Ni", "4h", 0, 0.2541, 0.5], ["O", "4i", 0.103, 0, 0.4014], ["O", "4i", 0.3911, 0, 0.562], ["O", "8j", 0.1127, 0.2257, 0.8898]]}}, "notes_on_the_results": {"notes": ["Through its 6 O, Mg shares edges with 2 Mg and 3 Ni, and corners with 7 Ni. Through its 6 O, Ni1 shares edges with 2 Mg and 4 Ni, and corners with 6 Mg. Through its 6 O, Ni2 shares edges with 2 Mg and 4 Ni, and corners with 4 Mg.", "Learned potentials relaxed some other structures of this formula and put them higher, and DFT didn't calculate them, so one may still be lower. The nearest is in space group P6_3mc, and is estimated to lie about 30 meV per atom higher.", "No moments survive from a start with parallel spins.", "Occupations of the d shells' natural orbitals, out of 1 for each spin, with U = 2.4 eV on Ni: Ni1, 1.00, 0.99 × 2, 0.55, 0.51 in both spins; Ni2, 1.00 × 2, 0.99, 0.53, 0.52 in both spins.", "The band gap is indirect, from a point near k = (0, 0.59, 0) to a point near k = (0.07, 0.44, 0.3). The least direct gap lies at a point near k = (0.02, 0.46, −0.2). Here k is in the reciprocal axes of the conventional cell."]}, "run_times": {"relaxation_and_ground_state": ["The learned potential PET-OMat, first guess at the structure, which DFT may not use (13 atoms): 15 s on 4 vCPUs (AMD EPYC).", "r²SCAN+U single point, 3 runs (13 atoms): from 14 s (64 k-points, spin-polarised) to 20 s (72 k-points, spin-polarised) on 4 vCPUs (AMD EPYC), summing to 51 s.", "r²SCAN+U relaxation (13 atoms, 64 k-points, 6 steps): 18 s on 4 vCPUs (AMD EPYC).", "r²SCAN+U single point with band energies, 3 runs (13 atoms, 320 k-points): from 10 s (bands at 34 k-points) to 11 s (bands at 44 k-points) on 16 vCPUs (AMD EPYC), summing to 32 s.", "Together these used 14 vCPU-minutes."]}}